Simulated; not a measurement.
{"material": "amorphous SiO₂/largely crystalline HfO₂ with an oxide layer of 75% V and 25% Lu", "family": "dipole layers between amorphous silica and largely crystalline hafnia", "design": {"dopant": "Lu", "codopant": "V", "share": 75}, "added_cations_1e14_per_cm2": {"Lu": 1.81, "V": 5.44}, "method": "Learned potentials made this structure. NEP89 quenched the two films, and PET-MAD relaxed them, and then, with every mass set to 25 u, melted the middle of the stack at 5000 K, held it at 3200 K for 4.5 ps, cooled it to 1400 K in 9 ps and then to 100 K, and relaxed it. r²SCAN at 500 eV (PAW, Γ point, dipole correction) then relaxed it for up to 12 steps, towards 0.12 eV/Å. Atoms tagged 0 stayed where the potentials put them, and those tagged 2 moved as one body. The undoped stacks' and crystalline oxides' values were calculated beforehand in the DFT code, with the same PAW files. A threshold shift is the vacuum step of a blank, which is the same stack with a layer of HfO₂, less this stack's.", "check_against_measurements": "This method missed its check: for six elements, differences between mean shifts were 0.32 V off, where 0.25 was allowed and predicting no change gives 0.44. That supports a large change's direction, and not its size. The other quantities are unchecked. No measured shift was compared for Lu. No measured shift was compared for V.", "limits": "There is no silicon channel, gate metal or fixed charge, and the layer was put at the interface by hand. The potentials have no explicit long-range electrostatics. PET-MAD's energies favour large dipoles more than r²SCAN's do, so it probably exaggerates differences between layers. The slab's free faces can set its gap. The melt's height is fixed by an assumed volume for each oxide, which the added thickness mostly repeats.", "note": "This is one small glass. Its step scatters from glass to glass by 0.6 to 1.2 V, depending on the layer, so only the mean of many is a prediction. A state's shares are as the DFT code divides it among the atoms, and another division would give other shares.", "zero_of_the_shifts": "The blank only adds HfO₂ to HfO₂, which should shift nothing, yet its vacuum step lies 0.26 ± 0.05 V from that of the stack with no layer, for an unknown cause. So the zero of these shifts is unsure by about that much, and those from the blank were mostly more negative than the measured ones. This layer's mean shift is negative from the blank and positive from the stack with no layer, so the calculation doesn't show which way it moves a threshold.", "threshold_shift_of_all_cells_V": {"mean": -0.112, "standard_error": 0.066, "cells": 127, "mean_from_the_stack_with_no_layer": 0.15}, "r2SCAN": {"vacuum_step_hafnia_less_silica_eV": -1.292, "slab_gap_eV": 1.814, "highest_filled_state_shares": {"O": 0.94, "Si": 0.0, "Hf": 0.05, "V": 0.01, "Lu": 0.0}, "lowest_empty_state_shares": {"O": 0.23, "Si": 0.0, "Hf": 0.03, "V": 0.74, "Lu": 0.0}, "threshold_shift_V": 0.558, "largest_force_left_eV_per_angstrom": 0.073, "dopants": {"Lu": {"effective_coordination_number": 4.69, "oxygen_bond_angstrom": 2.17, "share_of_its_oxygens_on_Si": 0.22, "share_of_its_oxygens_on_Hf": 0.67}, "V": {"effective_coordination_number": 4.11, "oxygen_bond_angstrom": 1.731, "share_of_its_oxygens_on_Si": 0.17, "share_of_its_oxygens_on_Hf": 0.57}}, "Si_O_Si_bridges": 42, "oxygens_on_one_Si": 12, "O_O_bonds": 0}, "structure_from_the_learned_potentials": {"cell_angstrom": [10.5, 10.5, 30.0], "elements": "O O Si O O O O O O O Si O O O Si Si O O Si Si O O Si Si O O Si O Si Si O Si Si Si Si Si O Si Si O Si O Si O O O O O Si O O O O O O Si O O O O O O O Si O O Si O O O O O O Hf Hf Hf O O O Hf O O O O O Hf O O O Hf Hf Hf O O O Hf O O O O O Hf O O O O O O O Hf O O O O Hf O Hf O O Hf Hf O O O Hf O O O O O Hf O Hf Hf Hf Hf O Hf O O O Hf O Hf O O O O O V O O O O V O V O V V V O O O O Lu Lu O O O", "tags": "10100010110100101111011010000011100011111111101011110000100000100001011122112221211122111112122221211212212122121111121221112222222111121112222111111111111111111111111111", "positions_angstrom": [[8.392, 8.783, 10.113], [10.096, 2.97, 6.173], [2.04, 0.355, 11.24], [10.276, 7.886, 8.296], [8.275, 9.634, 7.652], [0.673, 5.413, 7.414], [8.341, 4.594, 10.538], [6.567, 9.819, 5.508], [0.419, 4.041, 10.845], [8.038, 2.215, 15.796], [7.968, 6.648, 6.522], [1.975, 0.304, 20.572], [10.433, 0.871, 7.717], [6.603, 4.826, 8.514], [6.078, 7.0, 12.077], [10.237, 1.318, 6.162], [9.078, 5.285, 15.672], [9.488, 1.957, 13.475], [5.891, 4.164, 12.783], [1.651, 5.052, 10.721], [8.426, 7.992, 5.666], [2.949, 1.705, 11.024], [3.511, 0.296, 19.983], [3.906, 7.888, 8.072], [1.229, 6.32, 9.838], [9.047, 0.356, 5.538], [1.273, 0.52, 8.548], [5.052, 3.951, 6.692], [8.095, 9.594, 6.04], [8.754, 8.41, 8.604], [5.908, 3.998, 11.138], [4.488, 9.054, 11.011], [3.029, 2.637, 9.693], [2.573, 0.771, 6.008], [4.541, 2.48, 7.143], [5.128, 10.182, 6.173], [3.197, 9.8, 11.656], [9.607, 1.172, 12.1], [7.518, 9.34, 11.372], [7.255, 8.092, 12.42], [6.81, 4.931, 10.128], [4.674, 7.79, 11.995], [2.539, 9.95, 14.884], [1.929, 5.698, 12.219], [4.582, 3.389, 13.363], [2.347, 10.496, 7.444], [4.702, 3.893, 17.994], [4.578, 6.407, 7.923], [9.53, 3.562, 10.181], [2.895, 4.21, 10.117], [6.472, 6.444, 10.604], [9.299, 2.074, 10.76], [7.896, 7.128, 8.091], [5.435, 1.147, 6.855], [3.135, 2.264, 6.347], [9.962, 4.317, 7.135], [5.975, 9.806, 10.962], [4.354, 2.448, 8.749], [2.32, 7.533, 7.833], [6.473, 6.124, 6.164], [8.878, 5.3, 6.412], [1.109, 0.936, 5.328], [4.106, 8.543, 9.531], [0.96, 6.769, 8.308], [9.624, 3.639, 8.582], [4.681, 8.892, 7.058], [5.628, 5.337, 7.315], [1.735, 2.082, 8.888], [3.78, 10.468, 5.249], [8.476, 10.476, 12.003], [3.371, 8.601, 14.727], [1.376, 10.168, 9.878], [5.711, 5.6, 22.741], [6.966, 2.098, 24.322], [1.455, 2.1, 16.727], [0.519, 2.021, 20.503], [8.434, 5.602, 22.927], [5.712, 2.099, 22.74], [5.674, 0.349, 24.697], [0.411, 9.136, 20.637], [5.672, 7.355, 24.696], [6.996, 0.416, 20.837], [1.878, 4.148, 17.539], [1.625, 1.985, 18.72], [0.419, 3.851, 24.688], [9.55, 7.35, 23.215], [9.508, 2.061, 19.126], [10.25, 7.984, 15.935], [2.513, 5.721, 19.701], [5.811, 2.178, 20.574], [8.886, 3.585, 14.59], [6.968, 9.097, 24.322], [1.857, 8.407, 19.547], [3.186, 2.101, 22.936], [5.715, 9.096, 22.739], [9.549, 3.85, 23.214], [0.42, 0.35, 24.689], [7.138, 3.985, 20.605], [8.436, 9.1, 22.928], [4.557, 3.863, 20.941], [7.134, 7.322, 21.006], [4.298, 7.353, 23.226], [7.19, 9.094, 19.099], [8.116, 7.349, 24.745], [2.861, 3.851, 24.748], [3.055, 0.699, 13.972], [5.673, 3.853, 24.697], [2.985, 7.432, 17.255], [8.114, 3.85, 24.741], [1.711, 9.099, 24.322], [7.349, 4.557, 18.012], [0.419, 7.35, 24.689], [2.177, 10.429, 16.41], [10.063, 9.602, 18.875], [6.074, 5.781, 20.753], [9.619, 3.792, 20.946], [2.976, 3.643, 19.181], [0.462, 5.594, 22.732], [5.36, 6.299, 18.836], [1.712, 5.598, 24.321], [6.968, 5.6, 24.322], [4.546, 7.35, 21.044], [4.571, 0.365, 21.226], [9.77, 0.35, 21.086], [9.549, 0.351, 23.216], [3.184, 9.103, 22.936], [2.86, 0.351, 24.751], [3.185, 5.602, 22.935], [0.459, 2.098, 22.734], [8.115, 0.349, 24.744], [4.3, 0.351, 23.227], [5.44, 1.39, 15.086], [0.171, 5.197, 16.804], [6.033, 9.052, 20.63], [8.282, 0.21, 19.218], [4.301, 3.853, 23.225], [1.508, 5.901, 15.037], [3.506, 7.38, 19.186], [4.066, 1.727, 19.355], [0.461, 9.096, 22.734], [8.432, 2.1, 22.928], [1.713, 2.1, 24.32], [2.858, 7.351, 24.749], [0.457, 5.568, 20.122], [0.413, 6.609, 18.254], [0.673, 0.628, 12.053], [7.255, 3.746, 13.479], [7.172, 2.147, 19.021], [4.199, 9.453, 19.313], [10.082, 8.714, 14.469], [7.85, 0.056, 17.184], [10.166, 7.268, 20.983], [10.239, 7.38, 13.27], [10.221, 4.681, 13.291], [8.687, 0.658, 15.909], [8.753, 9.788, 14.619], [5.792, 5.084, 17.59], [5.74, 5.794, 13.1], [0.724, 5.932, 13.477], [8.442, 3.51, 19.381], [4.129, 2.044, 14.496], [3.171, 2.623, 15.797], [1.006, 9.618, 14.251], [0.153, 3.3, 15.846], [1.58, 3.714, 20.649], [1.015, 8.676, 17.553], [3.583, 6.701, 15.434], [5.405, 5.762, 16.084], [9.714, 4.562, 18.643], [10.266, 0.775, 16.468]]}, "structure_after_r2SCAN": {"cell_angstrom": [10.5, 10.5, 30.0], "elements": "O O Si O O O O O O O Si O O O Si Si O O Si Si O O Si Si O O Si O Si Si O Si Si Si Si Si O Si Si O Si O Si O O O O O Si O O O O O O Si O O O O O O O Si O O Si O O O O O O Hf Hf Hf O O O Hf O O O O O Hf O O O Hf Hf Hf O O O Hf O O O O O Hf O O O O O O O Hf O O O O Hf O Hf O O Hf Hf O O O Hf O O O O O Hf O Hf Hf Hf Hf O Hf O O O Hf O Hf O O O O O V O O O O V O V O V V V O O O O Lu Lu O O O", "tags": "10100010110100101111011010000011100011111111101011110000100000100001011122112221211122111112122221211212212122121111121221112222222111121112222111111111111111111111111111", "positions_angstrom": [[8.398, 8.766, 10.116], [10.096, 2.97, 6.173], [2.07, 0.267, 11.228], [10.276, 7.886, 8.296], [8.275, 9.634, 7.652], [0.673, 5.413, 7.414], [8.34, 4.486, 10.549], [6.567, 9.819, 5.508], [0.418, 4.041, 10.856], [8.265, 1.987, 15.897], [7.968, 6.648, 6.522], [2.102, 0.024, 20.721], [10.433, 0.871, 7.717], [6.603, 4.826, 8.514], [6.131, 6.932, 12.104], [10.237, 1.318, 6.162], [9.255, 5.081, 15.802], [9.586, 1.898, 13.449], [6.011, 4.083, 12.848], [1.665, 5.03, 10.726], [8.426, 7.992, 5.666], [2.974, 1.624, 11.01], [3.641, 0.008, 20.142], [3.906, 7.888, 8.072], [1.253, 6.299, 9.835], [9.047, 0.356, 5.538], [1.273, 0.52, 8.548], [5.052, 3.951, 6.692], [8.095, 9.594, 6.04], [8.754, 8.41, 8.604], [5.957, 3.926, 11.196], [4.522, 8.982, 11.029], [3.036, 2.601, 9.707], [2.573, 0.771, 6.008], [4.541, 2.48, 7.143], [5.128, 10.182, 6.173], [3.213, 9.71, 11.659], [9.672, 1.092, 12.088], [7.543, 9.297, 11.401], [7.297, 8.037, 12.437], [6.82, 4.861, 10.141], [4.718, 7.701, 11.991], [2.78, 9.744, 14.982], [1.997, 5.634, 12.233], [4.735, 3.266, 13.467], [2.347, 10.496, 7.444], [4.875, 3.609, 18.202], [4.578, 6.407, 7.923], [9.56, 3.503, 10.178], [2.905, 4.168, 10.141], [6.518, 6.371, 10.634], [9.403, 1.991, 10.734], [7.896, 7.128, 8.091], [5.435, 1.147, 6.855], [3.135, 2.264, 6.347], [9.962, 4.317, 7.135], [5.994, 9.755, 11.009], [4.354, 2.448, 8.749], [2.32, 7.533, 7.833], [6.473, 6.124, 6.164], [8.878, 5.3, 6.412], [1.109, 0.936, 5.328], [4.137, 8.518, 9.535], [0.96, 6.769, 8.308], [9.624, 3.639, 8.582], [4.681, 8.892, 7.058], [5.628, 5.337, 7.315], [1.731, 2.074, 8.902], [3.78, 10.468, 5.249], [8.503, 10.433, 12.027], [3.605, 8.384, 14.872], [1.391, 10.136, 9.854], [5.818, 5.303, 22.91], [7.073, 1.801, 24.491], [1.627, 1.867, 16.846], [0.632, 1.735, 20.639], [8.542, 5.305, 23.096], [5.819, 1.802, 22.909], [5.781, 0.052, 24.866], [0.536, 8.838, 20.8], [5.78, 7.058, 24.865], [7.115, 0.128, 21.006], [2.057, 3.881, 17.673], [1.758, 1.714, 18.85], [0.526, 3.554, 24.857], [9.658, 7.054, 23.384], [9.64, 1.787, 19.252], [10.516, 7.84, 16.014], [2.647, 5.432, 19.844], [5.934, 1.897, 20.753], [9.02, 3.411, 14.671], [7.075, 8.8, 24.491], [1.998, 8.105, 19.738], [3.294, 1.804, 23.105], [5.822, 8.798, 22.907], [9.656, 3.553, 23.383], [0.527, 0.053, 24.858], [7.257, 3.703, 20.776], [8.543, 8.802, 23.097], [4.673, 3.576, 21.116], [7.24, 7.037, 21.188], [4.406, 7.056, 23.395], [7.332, 8.807, 19.268], [8.223, 7.052, 24.914], [2.968, 3.554, 24.917], [3.375, 0.473, 14.087], [5.78, 3.556, 24.866], [3.121, 7.198, 17.409], [8.221, 3.554, 24.909], [1.818, 8.802, 24.491], [7.521, 4.257, 18.194], [0.526, 7.053, 24.858], [2.368, 10.218, 16.494], [10.208, 9.319, 19.036], [6.188, 5.493, 20.933], [9.72, 3.484, 21.093], [3.106, 3.361, 19.345], [0.569, 5.298, 22.901], [5.515, 6.029, 18.994], [1.82, 5.301, 24.49], [7.075, 5.304, 24.49], [4.657, 7.055, 21.204], [4.686, 0.064, 21.393], [9.882, 0.058, 21.239], [9.656, 0.054, 23.385], [3.291, 8.806, 23.105], [2.967, 0.054, 24.92], [3.292, 5.305, 23.104], [0.566, 1.801, 22.903], [8.222, 0.052, 24.912], [4.407, 0.054, 23.396], [5.678, 1.326, 15.222], [0.323, 4.918, 16.944], [6.158, 8.766, 20.798], [8.412, -0.073, 19.394], [4.408, 3.556, 23.394], [1.708, 5.682, 15.121], [3.643, 7.089, 19.338], [4.201, 1.443, 19.535], [0.568, 8.799, 22.903], [8.539, 1.803, 23.097], [1.82, 1.803, 24.489], [2.966, 7.054, 24.918], [0.588, 5.295, 20.246], [0.553, 6.354, 18.381], [0.72, 0.5, 12.08], [7.379, 3.685, 13.566], [7.298, 1.863, 19.208], [4.331, 9.166, 19.469], [10.324, 8.578, 14.552], [8.024, -0.182, 17.334], [10.294, 6.973, 21.134], [10.382, 7.224, 13.396], [10.379, 4.523, 13.397], [8.873, 0.422, 16.064], [8.982, 9.644, 14.691], [5.952, 4.8, 17.77], [5.838, 5.719, 13.141], [0.881, 5.771, 13.579], [8.557, 3.236, 19.531], [4.346, 1.896, 14.601], [3.329, 2.406, 15.883], [1.274, 9.434, 14.277], [0.315, 3.054, 15.945], [1.685, 3.429, 20.789], [1.182, 8.437, 17.714], [3.755, 6.481, 15.594], [5.546, 5.435, 16.257], [9.888, 4.27, 18.795], [10.454, 0.526, 16.631]]}, "run_times": ["melt and quench of 2 cells with the learned potential PET-MAD, 64 runs (170 atoms): 2,165 to 5,495 s each on 4 vCPUs (AMD EPYC, Intel Xeon).", "r²SCAN relaxation, 128 runs (170 atoms): 115 to 897 s each on 16 vCPUs (AMD EPYC, Intel Xeon).", "HSE06 single point, 4 runs (170 atoms): 672 to 1,406 s each on 16 vCPUs (AMD EPYC, Intel Xeon)."]}